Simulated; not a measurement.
{"material": "amorphous Si₀.₆Hf₀.₄O₂ on monolayer WS₂", "family": "amorphous insulators on monolayer channels", "design": {"channel": "WS2", "host": "Si", "guest": "Hf", "share": 0.4, "nitrogen": 0}, "what": "one periodic stack of amorphous Si₀.₆Hf₀.₄O₂ and monolayer WS₂, with two interfaces", "formula": "Hf16W12H8O84S24Si24", "method": "A stack is periodic, with one perfect trigonal prismatic sheet of 12 formula units between the two faces of a film of the insulator. The film was melted and quenched alone by the learned potential PET-MAD, with every mass set to 25 u, and four hydrogens on each face, which extra anions balance (two H₂O in an oxide). Restraints kept it within 21 Å, the anions apart, and each hydrogen on an anion near its face. That potential, with D3's dispersion, laid the sheet on the film and set the stack's height. Then r²SCAN+rVV10 relaxed its atoms for up to about eight steps at Γ, and r²SCAN at one other k-point lined up the sheet and the film's middle by the potentials at their atoms. The insulator's edges are medians over 6 cells of the glass alone, which PET-MAD quenched and r²SCAN relaxed. They are from PBE0 with 1/ε∞ of exact exchange, in one snapshot of PET-MAD's zero-point and 300 K vibrations. The sheet is cut from the 2H crystal, as r²SCAN+rVV10 relaxes that. Its edges are the free sheet's in HSE06, each moved as spin–orbit coupling moves r²SCAN's. The code is our DFT code, but for the crystal, the spin–orbit shifts and the glass's ε∞, which are VASP's.", "check_against_measurements": {"summary": "This method failed its check, against 20 barriers for holes by photoemission on MoS₂ and WS₂ of one or more layers. A change of insulator was 1.31 eV off (root mean square), where 0.5 was allowed and predicting no change gives 1.28. The values were 1.0 eV off, and the worst, one each of TiO₂ and ZnO, 2.5 eV. Three changes of channel on silica were 0.95 eV off, against 0.57. Six conduction edges by internal photoemission were from 0.4 eV too low to 1.4 eV too high. These figures are from before hydrogen was tethered to the anions in the melt. The channel's gap, which the barrier for electrons subtracts, is unchecked, as are the density, the permittivity and the bonds.", "properties": {}}, "caveats": ["The barriers rest on the dipoles of the film's faces, which the potential and the assumed amount of hydrogen set, and the standard errors leave that out. The potential feels no long-range field, and nothing keeps a film unpolarised. So a stack's barriers are for the film's middle, between faces whose own can differ by 2 eV. An insulator that is grown on a sheet may meet it quite differently, and its screening of the sheet's gap isn't included.", "A stack has a gap if r²SCAN gives it over 0.3 eV at its one k-point. The others are averaged in, and the mean is unsound if they are the majority.", "By our own rule, a cell is partly crystallised if its cations' strongest Bragg peak is over half a perfect crystal's. Glassy ones have 0.15 to 0.4 of it, and some lie between.", "The hybrid's gaps of these glasses can miss those of real films by about 2 eV either way. Silica's is 9.9 eV against a measured 8.9 (Afanas'ev and Stesmans, 2000).", "The quick quench leaves defects in some films, such as molecules of water, or silicon with under four anions."], "against_photoemission": "This very pair wasn't compared. In the check's SiO₂ on monolayer WS₂, the barrier for holes is 0.97 eV above one group's measured value. In the check's SiO₂ on multilayer WS₂, the insulator's conduction edge over the channel's valence edge is 0.59 eV above one group's measured value, and the barrier for holes is 0.85 eV above one group's measured value. This design may miss by another amount.", "this_stack": {"electron_barrier_ev": 1.826, "hole_barrier_ev": 4.064, "r2scan_gap_at_one_k_point_ev": 2.451}, "mean_of_all_stacks": {"electron_barrier_ev": 1.982, "hole_barrier_ev": 3.908, "percent_with_a_gap": 100.0}, "partly_crystallised": false, "strongest_bragg_peak_of_the_cations": 0.167, "closest_pair_across_without_hydrogen": {"atoms": "S–O", "angstrom": 2.79}, "hydrogens_on_no_anion": 0, "oxygens_with_two_or_more_hydrogens": 1, "silicons_with_under_four_anions": 0, "quench_ps": 13.8, "structure_from_learned_potential": {"lattice_angstrom": [[10.97, 0.0, 0.0], [-5.485, 9.5, 0.0], [0.0, 0.0, 26.633]], "sites_fractional": [["W", 0.1732, 0.678, 0.0574], ["S", 0.8408, 0.345, 0.998], ["S", 0.8405, 0.3463, 0.1152], ["W", 0.3422, 0.0118, 0.0587], ["S", 0.0079, 0.6802, 0.9984], ["S", 0.005, 0.6768, 0.1158], ["W", 0.1744, 0.1792, 0.0578], ["S", 0.8429, 0.8463, 0.9986], ["S", 0.8392, 0.844, 0.1156], ["W", 0.3398, 0.512, 0.0563], ["S", 0.0082, 0.178, 0.9988], ["S", 0.0066, 0.179, 0.1158], ["W", 0.5073, 0.845, 0.0569], ["S", 0.1727, 0.5123, 0.9983], ["S", 0.1736, 0.511, 0.1156], ["W", 0.5063, 0.3453, 0.0562], ["S", 0.178, 0.0131, 0.0011], ["S", 0.1741, 0.0124, 0.1169], ["W", 0.6732, 0.6793, 0.0558], ["S", 0.3388, 0.344, 0.998], ["S", 0.3415, 0.347, 0.1153], ["W", 0.8406, 0.0116, 0.0571], ["S", 0.5062, 0.6786, 0.9974], ["S", 0.507, 0.6778, 0.1149], ["W", 0.6745, 0.1786, 0.0569], ["S", 0.3397, 0.8457, 0.9989], ["S", 0.3409, 0.844, 0.1164], ["W", 0.8402, 0.5117, 0.0563], ["S", 0.5061, 0.1768, 0.9989], ["S", 0.5096, 0.1819, 0.1159], ["W", 0.0077, 0.845, 0.0578], ["S", 0.6736, 0.512, 0.9972], ["S", 0.6722, 0.513, 0.1134], ["W", 0.007, 0.3453, 0.0569], ["S", 0.6747, 0.0117, 0.9982], ["S", 0.6742, 0.012, 0.1155], ["O", 0.3959, 0.6375, 0.7504], ["Hf", 0.4233, 0.6032, 0.3665], ["Hf", 0.5109, 0.0819, 0.7022], ["O", 0.1204, 0.7767, 0.4014], ["O", 0.6206, 0.2699, 0.2589], ["Si", 0.4436, 0.7383, 0.5269], ["O", 0.1731, 0.3424, 0.8036], ["O", 0.9146, 0.5243, 0.4553], ["O", 0.0242, 0.0168, 0.2603], ["O", 0.3071, 0.2964, 0.6314], ["Si", 0.7271, 0.5915, 0.3565], ["O", 0.3575, 0.9909, 0.853], ["O", 0.3778, 0.5027, 0.3023], ["O", 0.9095, 0.9923, 0.6863], ["O", 0.9278, 0.3664, 0.7594], ["O", 0.8835, 0.7318, 0.3554], ["O", 0.9329, 0.8227, 0.4501], ["O", 0.4855, 0.2706, 0.6988], ["Si", 0.9203, 0.0943, 0.6416], ["O", 0.0773, 0.9945, 0.383], ["O", 0.4954, 0.9335, 0.651], ["O", 0.2569, 0.7002, 0.6655], ["Si", 0.1189, 0.1708, 0.2806], ["O", 0.6107, 0.811, 0.5404], ["Si", 0.3504, 0.3724, 0.2688], ["O", 0.3984, 0.114, 0.6274], ["Si", 0.5247, 0.0254, 0.4989], ["O", 0.6632, 0.0713, 0.5346], ["O", 0.1977, 0.2989, 0.2394], ["Hf", 0.2198, 0.4113, 0.4767], ["O", 0.8645, 0.0122, 0.5167], ["Si", 0.2013, 0.2239, 0.5833], ["Hf", 0.8594, 0.1608, 0.3563], ["O", 0.1126, 0.196, 0.4473], ["O", 0.0527, 0.961, 0.8211], ["O", 0.49, 0.7053, 0.8595], ["Hf", 0.8117, 0.1777, 0.7973], ["O", 0.5648, 0.3697, 0.6003], ["O", 0.204, 0.6132, 0.8098], ["O", 0.8091, 0.9043, 0.8754], ["O", 0.2528, 0.6176, 0.3951], ["Si", 0.0951, 0.318, 0.8568], ["O", 0.3964, 0.9435, 0.3792], ["O", 0.9553, 0.3417, 0.8514], ["O", 0.7747, 0.0062, 0.6091], ["O", 0.8095, 0.0083, 0.4024], ["Hf", 0.9381, 0.0043, 0.452], ["O", 0.567, 0.1099, 0.4471], ["O", 0.6966, 0.1488, 0.7335], ["Hf", 0.1022, 0.6866, 0.6117], ["O", 0.9974, 0.5349, 0.3583], ["O", 0.492, 0.6857, 0.6588], ["Hf", 0.9754, 0.5264, 0.8162], ["O", 0.0983, 0.8308, 0.2373], ["Hf", 0.26, 0.7182, 0.7446], ["O", 0.4816, 0.3937, 0.2358], ["O", 0.6405, 0.1069, 0.8393], ["Hf", 0.1493, 0.8869, 0.8627], ["O", 0.0369, 0.6847, 0.8642], ["O", 0.0459, 0.1248, 0.6034], ["O", 0.0588, 0.9514, 0.9122], ["O", 0.8469, 0.2961, 0.3987], ["O", 0.4864, 0.7904, 0.3337], ["Si", 0.3173, 0.0362, 0.5749], ["O", 0.7371, 0.4675, 0.3861], ["Si", 0.9556, 0.4776, 0.5076], ["O", 0.4582, 0.0997, 0.5357], ["O", 0.8613, 0.0351, 0.7795], ["Si", 0.598, 0.1465, 0.2965], ["Si", 0.6398, 0.4254, 0.2525], ["O", 0.9978, 0.7674, 0.6439], ["O", 0.3654, 0.716, 0.5807], ["O", 0.0442, 0.4047, 0.4887], ["Si", 0.398, 0.8684, 0.3263], ["Hf", 0.9077, 0.6652, 0.7056], ["Si", 0.4758, 0.1042, 0.398], ["O", 0.7565, 0.4632, 0.7079], ["O", 0.6819, 0.5292, 0.2999], ["O", 0.0495, 0.2068, 0.3286], ["Hf", 0.2325, 0.2031, 0.3877], ["O", 0.4291, 0.8595, 0.4947], ["Si", 0.8728, 0.4542, 0.4004], ["Si", 0.5052, 0.1308, 0.8382], ["O", 0.3825, 0.6024, 0.4924], ["Si", 0.4147, 0.7686, 0.6387], ["O", 0.2274, 0.3403, 0.5426], ["Si", 0.7327, 0.9712, 0.5518], ["O", 0.5748, 0.195, 0.3519], ["O", 0.2226, 0.4381, 0.8899], ["O", 0.6819, 0.2199, 0.6435], ["O", 0.5259, 0.2576, 0.8772], ["O", 0.9465, 0.242, 0.6608], ["O", 0.9771, 0.5223, 0.6556], ["O", 0.2302, 0.753, 0.3168], ["O", 0.0452, 0.6059, 0.5444], ["Si", 0.8281, 0.9147, 0.7376], ["O", 0.735, 0.1285, 0.2996], ["O", 0.777, 0.4819, 0.806], ["Si", 0.536, 0.675, 0.7166], ["O", 0.5072, 0.1989, 0.7834], ["Hf", 0.3425, 0.5366, 0.8268], ["O", 0.8669, 0.7919, 0.7452], ["O", 0.239, 0.8742, 0.5792], ["O", 0.3708, 0.9211, 0.7435], ["Si", 0.444, 0.2828, 0.642], ["O", 0.0175, 0.1558, 0.8762], ["O", 0.4793, 0.447, 0.8175], ["Hf", 0.6032, 0.4116, 0.7637], ["Si", 0.9793, 0.9948, 0.8689], ["Hf", 0.6478, 0.256, 0.5767], ["O", 0.6572, 0.833, 0.7313], ["O", 0.7624, 0.5006, 0.211], ["O", 0.0537, 0.6693, 0.7514], ["O", 0.2822, 0.2243, 0.3078], ["O", 0.6104, 0.623, 0.3793], ["O", 0.8116, 0.3703, 0.5373], ["O", 0.2371, 0.1136, 0.5545], ["Si", 0.1524, 0.6686, 0.3697], ["Hf", 0.8548, 0.3409, 0.6891], ["O", 0.4612, 0.9929, 0.2837], ["O", 0.3735, 0.163, 0.4134], ["Si", 0.0046, 0.8255, 0.3966], ["O", 0.3171, 0.4092, 0.4066], ["O", 0.5773, 0.557, 0.7246], ["H", 0.0569, 0.9499, 0.2507], ["H", 0.1374, 0.7999, 0.2639], ["H", 0.8207, 0.6014, 0.2129], ["H", 0.1591, 0.8494, 0.2086], ["H", 0.7573, 0.8081, 0.8642], ["H", 0.475, 0.3906, 0.8465], ["H", 0.5246, 0.2393, 0.9127], ["H", 0.5399, 0.8018, 0.8697]]}, "structure_after_r2scan": {"lattice_angstrom": [[10.97, 0.0, 0.0], [-5.485, 9.5, 0.0], [0.0, 0.0, 26.633]], "sites_fractional": [["W", 0.1953, 0.7424, 0.0584], ["S", 0.8621, 0.4096, 0.9988], ["S", 0.8625, 0.4095, 0.1168], ["W", 0.3621, 0.0766, 0.0592], ["S", 0.0287, 0.7431, 0.9998], ["S", 0.0282, 0.7421, 0.1171], ["W", 0.1958, 0.244, 0.0591], ["S", 0.8644, 0.9114, 0.9994], ["S", 0.8611, 0.9092, 0.1171], ["W", 0.362, 0.5766, 0.0576], ["S", 0.0296, 0.2432, 0.9995], ["S", 0.0278, 0.2434, 0.1174], ["W", 0.5285, 0.9097, 0.0579], ["S", 0.1951, 0.5766, 0.9989], ["S", 0.1956, 0.5758, 0.117], ["W", 0.5283, 0.4104, 0.058], ["S", 0.1972, 0.0787, 0.0009], ["S", 0.1956, 0.0768, 0.1183], ["W", 0.6953, 0.7441, 0.0572], ["S", 0.3612, 0.4089, 0.9991], ["S", 0.3629, 0.4116, 0.1172], ["W", 0.8622, 0.0766, 0.0583], ["S", 0.5281, 0.7435, 0.9985], ["S", 0.529, 0.743, 0.1166], ["W", 0.6962, 0.2431, 0.0581], ["S", 0.3609, 0.9101, 0.9994], ["S", 0.3623, 0.9089, 0.1174], ["W", 0.8613, 0.5757, 0.058], ["S", 0.5282, 0.2423, 0.9999], ["S", 0.5303, 0.2448, 0.1174], ["W", 0.0294, 0.9105, 0.0586], ["S", 0.6952, 0.5763, 0.9985], ["S", 0.6945, 0.5786, 0.1157], ["W", 0.0288, 0.4099, 0.058], ["S", 0.6958, 0.0763, 0.9991], ["S", 0.6951, 0.0759, 0.1171], ["O", 0.3889, 0.6135, 0.7488], ["Hf", 0.4148, 0.5894, 0.3668], ["Hf", 0.5087, 0.0643, 0.7027], ["O", 0.113, 0.7657, 0.3992], ["O", 0.6137, 0.2576, 0.2586], ["Si", 0.4394, 0.7219, 0.5258], ["O", 0.1652, 0.3181, 0.8031], ["O", 0.9161, 0.5154, 0.4546], ["O", 0.0107, 0.0069, 0.2624], ["O", 0.3002, 0.2765, 0.6317], ["Si", 0.7174, 0.5775, 0.3571], ["O", 0.3587, 0.9684, 0.8508], ["O", 0.3712, 0.4882, 0.3031], ["O", 0.9003, 0.9695, 0.6862], ["O", 0.9254, 0.3468, 0.7586], ["O", 0.8737, 0.7181, 0.3541], ["O", 0.9236, 0.8077, 0.4485], ["O", 0.4812, 0.2513, 0.6981], ["Si", 0.9132, 0.0715, 0.6414], ["O", 0.0684, 0.9815, 0.3819], ["O", 0.4932, 0.9181, 0.6495], ["O", 0.2552, 0.6846, 0.6649], ["Si", 0.1111, 0.161, 0.2811], ["O", 0.6074, 0.794, 0.5377], ["Si", 0.3426, 0.3597, 0.2682], ["O", 0.3912, 0.0943, 0.6271], ["Si", 0.5185, 0.0085, 0.4983], ["O", 0.6572, 0.0537, 0.5338], ["O", 0.1884, 0.2888, 0.2401], ["Hf", 0.2118, 0.3922, 0.4779], ["O", 0.8604, 0.9993, 0.5158], ["Si", 0.1938, 0.2037, 0.584], ["Hf", 0.8541, 0.1503, 0.356], ["O", 0.1082, 0.1795, 0.4482], ["O", 0.0549, 0.9392, 0.8214], ["O", 0.4835, 0.6826, 0.8573], ["Hf", 0.8108, 0.1579, 0.7965], ["O", 0.5569, 0.3495, 0.5993], ["O", 0.1993, 0.5912, 0.8091], ["O", 0.8141, 0.8772, 0.8761], ["O", 0.2447, 0.606, 0.3937], ["Si", 0.0902, 0.2941, 0.857], ["O", 0.3916, 0.9299, 0.378], ["O", 0.9505, 0.3182, 0.8511], ["O", 0.7682, 0.985, 0.6083], ["O", 0.8043, 0.9981, 0.4021], ["Hf", 0.9319, 0.9902, 0.4512], ["O", 0.559, 0.0949, 0.4469], ["O", 0.6955, 0.1285, 0.7321], ["Hf", 0.0987, 0.6689, 0.6124], ["O", 0.9895, 0.5236, 0.3568], ["O", 0.4901, 0.6693, 0.6578], ["Hf", 0.9729, 0.5054, 0.8165], ["O", 0.0591, 0.8037, 0.2434], ["Hf", 0.2556, 0.6972, 0.7443], ["O", 0.4726, 0.3792, 0.2355], ["O", 0.6411, 0.09, 0.8385], ["Hf", 0.1514, 0.864, 0.8623], ["O", 0.0335, 0.6616, 0.8646], ["O", 0.0392, 0.0987, 0.6036], ["O", 0.0698, 0.9339, 0.9126], ["O", 0.8416, 0.2852, 0.3984], ["O", 0.4786, 0.7747, 0.3326], ["Si", 0.3111, 0.0178, 0.5745], ["O", 0.7311, 0.4568, 0.3876], ["Si", 0.9495, 0.4619, 0.507], ["O", 0.4515, 0.0812, 0.5353], ["O", 0.8586, 0.0133, 0.7799], ["Si", 0.593, 0.1343, 0.2958], ["Si", 0.6307, 0.4122, 0.2526], ["O", 0.9953, 0.7485, 0.6448], ["O", 0.3641, 0.7012, 0.5799], ["O", 0.037, 0.3873, 0.488], ["Si", 0.3921, 0.8549, 0.3249], ["Hf", 0.9027, 0.6438, 0.7061], ["Si", 0.4696, 0.0902, 0.3972], ["O", 0.7522, 0.4411, 0.7067], ["O", 0.6675, 0.5106, 0.3015], ["O", 0.0469, 0.1995, 0.3304], ["Hf", 0.2251, 0.1901, 0.3871], ["O", 0.4245, 0.8425, 0.4933], ["Si", 0.8682, 0.4439, 0.4001], ["Si", 0.5041, 0.1103, 0.8366], ["O", 0.3754, 0.5845, 0.4918], ["Si", 0.413, 0.7529, 0.6382], ["O", 0.2155, 0.321, 0.544], ["Si", 0.7274, 0.9541, 0.5508], ["O", 0.5703, 0.1819, 0.3516], ["O", 0.2178, 0.4174, 0.8891], ["O", 0.6789, 0.2029, 0.6418], ["O", 0.5207, 0.2379, 0.8742], ["O", 0.9415, 0.2212, 0.6591], ["O", 0.9769, 0.5033, 0.6557], ["O", 0.224, 0.7414, 0.3152], ["O", 0.0388, 0.5858, 0.5453], ["Si", 0.8222, 0.8924, 0.7381], ["O", 0.7315, 0.1181, 0.2992], ["O", 0.7746, 0.4627, 0.804], ["Si", 0.531, 0.6541, 0.7159], ["O", 0.5071, 0.1774, 0.7812], ["Hf", 0.3355, 0.5126, 0.826], ["O", 0.8621, 0.7705, 0.7456], ["O", 0.2326, 0.8555, 0.5777], ["O", 0.3705, 0.8997, 0.7424], ["Si", 0.4378, 0.2634, 0.6417], ["O", 0.0169, 0.133, 0.8774], ["O", 0.4733, 0.424, 0.8158], ["Hf", 0.5993, 0.3915, 0.763], ["Si", 0.9842, 0.9733, 0.8703], ["Hf", 0.642, 0.2385, 0.576], ["O", 0.6512, 0.811, 0.7322], ["O", 0.7538, 0.4927, 0.2121], ["O", 0.0501, 0.6493, 0.7512], ["O", 0.2745, 0.2103, 0.307], ["O", 0.602, 0.6102, 0.3807], ["O", 0.8019, 0.3532, 0.5345], ["O", 0.2338, 0.0981, 0.5538], ["Si", 0.145, 0.657, 0.3679], ["Hf", 0.852, 0.3216, 0.6888], ["O", 0.4573, 0.9804, 0.2829], ["O", 0.366, 0.1486, 0.4116], ["Si", 0.9956, 0.8121, 0.395], ["O", 0.3076, 0.3945, 0.4067], ["O", 0.5752, 0.5375, 0.7226], ["H", 0.0348, 0.9322, 0.2543], ["H", 0.1168, 0.7832, 0.2659], ["H", 0.8179, 0.591, 0.2187], ["H", 0.0901, 0.8022, 0.2094], ["H", 0.766, 0.7815, 0.8644], ["H", 0.4705, 0.3681, 0.8449], ["H", 0.5262, 0.2283, 0.91], ["H", 0.5354, 0.7753, 0.8712]]}, "definitions": "The barrier for holes is the channel's valence edge less the insulator's, and that for electrons is the insulator's conduction edge less the channel's. By our own rule, the glass's valence edge passes over one filled level for every 20 anions, which in oxides usually puts it 0.2 to 0.7 eV under the highest, and with nitrogen can put it further. Its conduction edge passes over up to as many empty levels that are spread over fewer than ten atoms.", "run_times": ["r²SCAN and HSE06 on the channel in our DFT code, 2 runs (3 to 12 atoms): 22 to 28 s each on 16 vCPUs (AMD EPYC, Intel Xeon).", "melt, quench and vibrations of the glass with PET-MAD, 6 runs (105 atoms): 2,410 to 2,754 s each on 4 vCPUs (AMD EPYC).", "r²SCAN relaxation of the glass in our DFT code, 6 runs (105 atoms): 123 to 707 s each on 16 vCPUs (AMD EPYC, Intel Xeon).", "levels of the glass in our DFT code, once with HSE06 and twice with dielectric-dependent PBE0, 6 runs (105 atoms): 325 to 522 s each on 16 vCPUs (AMD EPYC).", "melt and quench of the film with PET-MAD, 16 runs (132 atoms): 745 to 2,670 s each on 4 vCPUs (AMD EPYC, Intel Xeon).", "relaxation of the sheet on the film with PET-MAD and D3, 16 runs (168 atoms): 366 to 956 s each on 4 vCPUs (AMD EPYC, Intel Xeon).", "r²SCAN+rVV10 relaxation of the stack in our DFT code, 16 runs (168 atoms): 78 to 329 s each on 16 vCPUs (AMD EPYC, Intel Xeon)."]}